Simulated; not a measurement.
{"formula": "TlAuNpTe3", "space_group": "P2_1/m", "property": "magnetic ground state among collinear orders", "method": {"name": "r²SCAN+rVV10", "program": "dft", "known_error": "On compounds of Ce, Yb and the actinides in our tests, it told rightly whether a magnet has a net moment or is an antiferromagnet in 29 of 41, and gave moments to 30 of 43 that have no magnetic order."}, "notes": ["The moments are spins alone, and a site's is that within a sphere whose radius is about 0.4 of its atom's shortest bond.", "A label such as Te1 counts that element's sites, in the structure's order.", "The values with spin–orbit coupling rest on a further run, with no atom moved and the spins started along c. All the others leave it out. A small change in an actinide's spin doesn't show that the coupling matters little.", "The polarisation is averaged over about 0.1 eV.", "A partly filled 5f shell has several states in r²SCAN, and a calculation can end in one that is up to 0.1 eV per atom above the lowest, with another gap and another ranking of the magnetic orders. In our tests, r²SCAN's volumes for metals with moments on uranium, plutonium or americium ran from 6% too small to 15% too large.", "The moments on neptunium are the spins alone, without the orbital moment, which opposes the spin and is usually as large or larger. The real moments on neptunium, and their order, may be quite different, and in many such metals they vanish.", "DFT can miss strong correlation in the 5f bands of neptunium, so the real states at the Fermi level may be quite different.", "r²SCAN+rVV10 can give a metal moments that are too large, or that the real one lacks, and can choose the wrong order."], "caution": "Some of these results are doubtful; see the notes after them.", "values": {"magnetic_order": "ferromagnetic", "kind_of_order_is_decided_in_this_method": false, "net_moment_μB_per_formula_unit": 3.26, "magnetisation_T": 0.2, "site_moments_μB": {"Au": -0.04, "Np": 3.53, "Te1": -0.1, "Te2": -0.15, "Te3": -0.08}, "spin_polarisation_at_fermi_level_percent": 71, "with_spin_orbit": {"sizes_of_spin_moments_μB": {"Np": 3.26}, "net_spin_moment_μB_per_formula_unit": 3.06}, "without_it_on_the_same_k_points": {"sizes_of_spin_moments_μB": {"Np": 3.53}, "net_spin_moment_μB_per_formula_unit": 3.28}, "list_of_orders": [{"order": "spins opposed in none of the Np–Np pairs at 4.32 Å, none at 4.48 Å, all at 7.82 Å and none at 7.99 Å", "energy_meV_per_magnetic_atom": -0.8}, {"order": "parallel spins", "energy_meV_per_magnetic_atom": 0}, {"order": "spins opposed in none of the Np–Np pairs at 4.32 Å, none at 4.48 Å, none at 7.82 Å and all at 7.99 Å", "energy_meV_per_magnetic_atom": 0.5}, {"order": "spins opposed in none of the Np–Np pairs at 4.32 Å, none at 4.48 Å, all at 7.82 Å and all at 7.99 Å", "energy_meV_per_magnetic_atom": 4.0}, {"order": "spins opposed in all of the Np–Np pairs at 4.32 Å, half at 4.48 Å, half at 7.82 Å and half at 7.99 Å", "energy_meV_per_magnetic_atom": 58}]}, "structure": {"cell": {"a": 9.466, "b": 4.324, "c": 10.042, "beta": 108.62}, "sites": [["Tl", "2e", 0.1975, 0.25, 0.2302], ["Au", "2e", 0.0905, 0.25, 0.5855], ["Np", "2e", 0.6823, 0.25, 0.1622], ["Te", "2e", 0.0989, 0.25, 0.8683], ["Te", "2e", 0.5516, 0.25, 0.8364], ["Te", "2e", 0.7622, 0.25, 0.4821]], "relaxed_in": "r²SCAN+rVV10", "starting_structure": "a calculated one from the Alexandria database"}, "ground_state": {"method": "r²SCAN+rVV10", "program": "dft", "energy_above_hull_meV_per_atom": 47}, "notes_on_the_results": {"notes": ["By their coarse meshes of k-points, the list's energies can be several meV off.", "The magnetic order is undecided, since the lowest states are too close to rank with confidence. One of them has opposed spins and no net moment, and the values are for another.", "This is the lowest state found from ten collinear starts. The list's distances and energies, per Np, are from rougher runs with fewer k-points, on the structure relaxed from parallel spins. With the two compared states relaxed and with the full k-points, the best other state lies 1.1 meV per Np higher. The list leaves out further states, from +29 up."]}}